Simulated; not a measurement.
{"formula": "Ag5PS4Cl2", "space_group": "Amm2", "property": "second-order optical susceptibility", "method": {"name": "r²SCAN perturbation theory to third order, for the electrons at low frequency with the ions held", "program": "The DFT code, with our own scripts for the figures over directions", "known_error": "In our tests on 17 crystals with gaps over 1.5 eV in r²SCAN, a main entry was typically 15% from the one measured with infrared light and at worst 3 times it, in NaNO₂, and small entries were far rougher."}, "notes": ["The response has local fields but no excitons, and keeps r²SCAN's own gap, which is about 1.8 eV on its k-mesh, though a mesh can miss the band edges.", "d is half of χ⁽²⁾, in Voigt's notation with x, y and z along a, b and c. Symmetry, and Kleinman's at low frequency, gives the entries that aren't listed, and all change sign in the inverted crystal.", "A powder's d is Kurtz and Perry's root mean square over orientations, which ignores phase matching. The largest d is a size, without its sign.", "The remaining notes are on the crystal's structure and ground state.", "r²SCAN puts Cu's and Ag's filled d levels too high, so such a compound's gap is typically 0.6 to 1.1 eV too narrow, and can close."], "values": {"powder_d_pm_per_V": 5.72, "largest_d_with_pump_and_harmonic_polarised_alike_pm_per_V": 9.45, "light_polarised_for_that_d": "at θ = 54° from z and φ = 90° from x", "d_pm_per_V": {"d32": -8.06, "d31": 4.9, "d33": -0.75}, "refractive_indices_for_light_polarised": {"along a": 2.362, "along b": 2.463, "along c": 2.337}, "miller_ratio_pm_per_V": 0.055}, "structure": {"cell": {"a": 7.419, "b": 11.22, "c": 6.211}, "sites": [["Ag", "2a", 0, 0, 0], ["Ag", "8f", 0.2803, 0.1945, 0.4562], ["P", "2b", 0.5, 0, 0.0547], ["S", "4c", 0.272, 0, 0.2467], ["S", "4e", 0.5, 0.1463, 0.8524], ["Cl", "4d", 0, 0.1698, 0.7053]], "relaxed_in": "r²SCAN", "starting_structure": "a measured one from the Crystallography Open Database"}, "ground_state": {"method": "r²SCAN", "program": "dft", "energy_above_hull_meV_per_atom": 0, "magnetic_order": "none"}, "notes_on_the_results": {"notes": ["Miller's ratio is the powder's d over the cube of the mean linear susceptibility. The run bounds its own numerical error at 0.01 pm/V in an entry of d."]}, "run_times": {"this_property": ["r²SCAN DFPT Raman tensors and χ⁽²⁾ with their ground state (12 atoms, 48 k-points, 180-point k-mesh for the density and further k-points of its own for the field's response): 3.1 min on 16 vCPUs (AMD EPYC)."]}}